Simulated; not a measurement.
{"step": "Al(CH3CH(CH2)CH3)3* + TiF4* → Al(CH3CH(CH2)CH3)3F* + TiF3*", "abbreviations": {"CH3CH(CH2)CH3": "isobutyl, C4H9"}, "face": "Al₃Ti(110)", "about": "Part of a network of reactions for the thermal atomic layer deposition of Al3Ti on itself. The slab was cut from the crystal at rev-vdW-DF2's lattice (a = 3.833, c = 8.610 Å), and is 8.1 Å thick, with its lowest 57% of atoms held and Al outermost. In rev-vdW-DF2 it had the lowest surface energy of 23 endings of 9 low-index faces that aren't polar, each in its smallest cell, at chemical potentials midway between those of the film's equilibria with its two neighbouring solids. In rev-vdW-DF2's tests of this slab with Cl, CO and an adatom, a finer k-mesh than the energies' moved an energy of adsorption by up to 0.03 eV (1.9%), a wider cell (where the site was the same) by 0.007 eV (0.5%), and more held layers by 0.07 eV (4.5%), where the percentages are of those energies' mean size.", "method": "Plane-wave PAW DFT in our DFT code. rev-vdW-DF2 made the structures and vibrations, from starts that learned potentials proposed, and r²SCAN+rVV10, optB88-vdW and RPBE are single points on those structures. optB88-vdW is close kin to rev-vdW-DF2, so their agreement shows little, and RPBE has no dispersion, so it binds large fragments too weakly. A star marks what is adsorbed. Each fragment is alone in its cell on a clean face, where a film that grows is crowded and rough. Energies are electronic, with no zero-point energy unless they say so. The slab is Al88Ti24, with its lowest 64 atoms held, in a cell of 1.87 nm² by 27.5 Å, with a dipole correction. Its k-mesh is 2×2 shifted for structures and 2×2 shifted for energies, which are extrapolated from a Gaussian smearing of 0.2 eV. Each energy had a search for lower electronic states. rev-vdW-DF2's also tested for a magnet, and the other methods have spin only where it found one. Wavenumbers are with the slab held still, so by the reduced mass the stretch of a bond to one of its atoms is too low, by up to about half where that atom is much the lighter. Reactants and products are each at their lowest found, and apart, from runs that aren't among those timed here. For a metal complex that any cycle doses, a whole silane, H2, O2, O3 and N2O, that is only among the forms in which it lands from the gas. Atoms count as bonded within 1.22 times the sum of their covalent radii plus 0.1 Å, and hollows of different stacking aren't told apart.", "search": "The learned potential PET-MAD began 36 scans and 80 guesses with the bonds half made, and refined the lowest, which it also tried at 24 other places. Another learned potential climbed from 32 copies of the lowest tops. DFT tried 2 of the lowest paths, and a lower one may exist. Moves between sites and conformers are taken to be faster than the step. One calculator jumped between all these structures, which is the likely cause of any warning on its trajectory's energy.", "known_errors": ["Against 15 barriers of small molecules on Ru, Rh, Ir and NiAl, derived from measurements (three are those of functionals that match molecular beams, one of them RPBE), the mean absolute error was 0.41 eV (46% of the mean size) in rev-vdW-DF2, 0.50 (55%) in r²SCAN+rVV10, 0.35 (39%) in optB88-vdW and 0.16 (18%) in RPBE. On average rev-vdW-DF2 put the 7 from the gas 0.56 eV (77%) too low, the 5 splittings on the surface 0.29 eV (31%) too low and the 3 recombinations 0.28 eV (22%) too high. In rev-vdW-DF2, 29 differences between them of over 0.2 eV (0.87 on average) were 58% off, and 86% had the right sign. So rev-vdW-DF2 missed our pass mark (0.2 eV and 25%, with differences under 50% off and 85% right in sign). RPBE met it. Trends between faces are barely tested. No measured case had a halogen, a precursor or a large ligand, or was on Mo or a silicide.", "In all 26 whole reactions that were checked against tabulated enthalpies (of metal halides, carbonyls and RuO₄), all four methods put the way from the gaseous precursor to the film too far uphill, by a mean 1.6 to 1.9 eV a molecule (47% to 57% of the mean size). Their spread doesn't show this error, and how it's shared among the steps is unknown.", "A random 162 steps were searched again on PET-MAD alone, about three times as hard and from another seed. In rev-vdW-DF2 its top was over 0.1 eV lower (about 14% of a typical barrier) in 24, and that much higher in 11. Only 10 of the lower ones were converged saddles that lead to the products, and those were at most 0.5 eV lower.", "As a test of the program alone, VASP made r²SCAN+rVV10 single points on the same structures for 1099 steps of smaller fragments without spin. Its barriers differed from our DFT code's by a mean 0.004 eV (0.6% of their mean size), and by at most 0.03."], "outcome": "The top is a saddle that was converged on DFT's forces, with a negative curvature along its mode. DFT relaxations from its two sides gave the structures before and after it. Those could stop at 0.05 eV/Å, so either may be a shelf and no true minimum. It's the highest point of a path of several stages, not all of which DFT followed.", "top_above_the_reactants_eV": {"r²SCAN+rVV10": 1.48, "optB88-vdW": 1.25, "RPBE": 1.19}, "reaction_energy_eV": {"rev-vdW-DF2": 0.33, "r²SCAN+rVV10": 0.26, "optB88-vdW": 0.19, "RPBE": 0.09, "range": "0.24 eV, 110% of their mean size (0.14 eV without RPBE)", "signs": "agree"}, "rates": {"about": "By transition-state theory, at kT/h over the highest in free energy of the top and the two sides, with no tunnelling, diffusion or count of equivalent paths. Where two fragments meet, a constant is per site, and is to be multiplied by both coverages. The adsorbate's atoms vibrate harmonically on a rigid slab, with imaginary modes and those under 50 cm⁻¹ raised to that, which understates the entropy of what is loosely bound.", "°C": [200, 300, 400], "forward": {"rev-vdW-DF2_zero_point_change_to_the_top_eV": -0.07, "rev-vdW-DF2_prefactor_over_the_top_at_300_°C_per_s": "1.7e+13", "log10_rate_constant_per_s": {"rev-vdW-DF2": [-1.2, 1.4, 3.2], "r²SCAN+rVV10": [-1.8, 0.8, 2.7], "optB88-vdW": [0.6, 2.8, 4.4], "RPBE": [1.2, 3.3, 4.8], "range": [3.0, 2.5, 2.1], "range_without_RPBE": [2.4, 2.0, 1.7]}}, "backward": {"rev-vdW-DF2_zero_point_change_to_the_top_eV": -0.03, "rev-vdW-DF2_prefactor_over_the_top_at_300_°C_per_s": "2.6e+12", "log10_rate_constant_per_s": {"rev-vdW-DF2": [1.2, 3.1, 4.6], "r²SCAN+rVV10": [-0.2, 2.0, 3.6], "optB88-vdW": [1.4, 3.4, 4.7], "RPBE": [0.9, 3.0, 4.4], "range": [1.6, 1.4, 1.1], "range_without_RPBE": [1.6, 1.4, 1.1]}}}, "in_rev-vdW-DF2": {"apart": {"Al(CH3CH(CH2)CH3)3*": "Al to 2 Al; C to 1 Al", "TiF4*": "Ti to 4 Al and 1 Ti; F to 1 Al (×4)", "Al(CH3CH(CH2)CH3)3F*": "F to 1 Al", "TiF3*": "Ti to 4 Al and 1 Ti; F to 1 Al (×3)"}, "along_the_path": {"before": {"eV_against_the_top_on_the_structures_mesh": -1.21, "parting_Ti41–F43_Å": 2.09, "forming_Al1–F43_Å": 2.08, "bonded": "Ti to 4 Al and 1 Ti; F to 1 Al (×4)"}, "top": {"eV_against_the_top_on_the_structures_mesh": 0.0, "parting_Ti41–F43_Å": 4.64, "forming_Al1–F43_Å": 1.79, "bonded": "Ti to 4 Al and 1 Ti; F to 1 Al (×3)"}, "after": {"eV_against_the_top_on_the_structures_mesh": -0.86, "parting_Ti41–F43_Å": 6.7, "forming_Al1–F43_Å": 1.89, "bonded": "Ti to 4 Al and 1 Ti; F to 1 Al (×4)"}}, "at_the_top": {"bonds_to_the_slab_Å": {"Ti41–Ti(s)": [2.6], "Ti41–Al(s)": [2.82, 2.85, 2.85, 2.95], "F42–Al(s)": [1.88], "F44–Al(s)": [1.9], "F45–Al(s)": [1.86]}, "own_bonds_Å": {"Al1–C2": 2.07, "C2–C5": 1.54, "C5–C7": 1.53, "C5–C11": 1.53, "Al1–C15": 2.01, "C15–C18": 1.54, "C18–C20": 1.53, "C18–C24": 1.53, "Al1–C28": 2.02, "C28–C31": 1.53, "C31–C33": 1.53, "C31–C37": 1.53, "Ti41–F42": 1.99, "Al1–F43": 1.79, "Ti41–F44": 1.98, "Ti41–F45": 2.04}, "bader_charge_e": -2.28, "bader_charges_e": {"Al1": 2.33, "C2": -0.6, "C5": 0.09, "C7": 0.02, "C11": 0.0, "C15": -0.62, "C18": 0.1, "C20": -0.0, "C24": 0.01, "C28": -0.62, "C31": 0.09, "C33": 0.01, "C37": 0.03, "Ti41": 1.21, "F42": -0.86, "F43": -0.92, "F44": -0.85, "F45": -0.86}, "work_function_eV": {"clean": 4.31, "with_it": 4.64}, "d_band_centre_of_the_bonded_atoms_when_clean_eV": 1.23, "moment_of_the_cell_μB": 0.46, "largest_move_of_a_slab_atom_Å": 0.13, "wavenumbers_cm-1": "50i 34 41 48 49 60 67 68 76 83 87 98 111 113 115 118 120 146 152 153 166 185 194 199 216 226 232 233 252 263 269 279 284 301 305 317 337 343 363 370 391 396 417 422 436 472 489 516 535 560 569 629 661 712 788 796 799 841 893 897 901 929 937 938 940 946 953 974 987 994 1001 1009 1094 1150 1151 1152 1161 1163 1174 1181 1190 1288 1290 1293 1300 1314 1320 1324 1329 1338 1345 1353 1359 1370 1380 1397 1426 1428 1430 1430 1432 1435 1439 1443 1447 1448 1448 1455 2745 2770 2808 2846 2856 2868 2880 2884 2887 2892 2900 2913 2917 2927 2929 2945 2945 2957 2971 2972 2986 2987 2989 2989 2995 2998 3012", "structure_Å": "Al1 0.00 0.00 3.35; C2 -1.01 1.71 2.76; H3 -0.25 2.39 2.29; H4 -1.65 1.25 1.98; C5 -1.87 2.48 3.77; H6 -2.44 1.73 4.34; C7 -1.00 3.26 4.77; H8 -0.31 2.59 5.30; H9 -1.62 3.78 5.51; H10 -0.40 4.02 4.24; C11 -2.90 3.43 3.13; H12 -2.38 4.25 2.59; H13 -3.54 3.91 3.89; H14 -3.55 2.89 2.43; C15 -0.96 -0.90 4.88; H16 -0.20 -1.43 5.48; H17 -1.32 -0.09 5.55; C18 -2.13 -1.86 4.60; H19 -2.60 -2.15 5.56; C20 -1.64 -3.16 3.94; H21 -0.87 -3.66 4.55; H22 -2.48 -3.86 3.79; H23 -1.17 -2.92 2.96; C24 -3.22 -1.21 3.75; H25 -4.07 -1.90 3.56; H26 -3.63 -0.31 4.23; H27 -2.82 -0.91 2.76; C28 2.02 0.04 3.48; H29 2.37 0.02 2.42; H30 2.25 -0.97 3.86; C31 2.85 1.08 4.24; H32 3.92 0.80 4.17; C33 2.72 2.47 3.61; H34 1.69 2.84 3.67; H35 3.01 2.44 2.54; H36 3.37 3.20 4.11; C37 2.49 1.10 5.72; H38 1.43 1.39 5.86; H39 2.62 0.10 6.18; H40 3.11 1.81 6.28; Ti41 -1.70 -5.30 1.31; F42 0.19 -4.95 1.83; F43 -0.15 -0.95 1.85; F44 -3.61 -5.49 1.80; F45 -1.60 -7.27 1.84; Ti(s) -1.70 -5.27 -1.29; Al(s) -4.16 -6.04 0.07; Al(s) 0.74 -4.44 0.11; Al(s) -1.92 -7.84 0.11; Al(s) -1.43 -2.66 0.03"}}, "notes": ["Whatever has over nine atoms other than H is in a wider cell than the rest. Each energy is taken against its own cell's clean slab."], "doubts": ["Some of these results are doubtful; see the notes after them."], "notes_on_the_results": {"doubts": ["TiF3* has a moment in r²SCAN+rVV10 that differs from rev-vdW-DF2's by over 2 μB, so that energy may include the slab's own magnetism.", "The top has a moment in r²SCAN+rVV10 that differs from rev-vdW-DF2's by over 2 μB, so that energy may include the slab's own magnetism."]}, "run_times": ["a search for a fragment's poses with the learned potential PET-MAD (152 atoms): 2,064 s on 16 vCPUs (AMD EPYC).", "a search for a step's saddles with the learned potential PET-MAD (157 atoms): 5,822 s on 16 vCPUs (AMD EPYC).", "rev-vdW-DF2 search for a saddle and its ends in our DFT code, with the learned potential PET-MAD choosing the steps (157 atoms): 13,465 s on 16 vCPUs (Intel Xeon).", "rev-vdW-DF2 relaxation of a slab in our DFT code (112 atoms): 39 s on 16 vCPUs (AMD EPYC).", "rev-vdW-DF2 single point on a slab in our DFT code, with a search for lower electronic states, 3 runs (112 to 157 atoms): 21 to 292 s each on 16 vCPUs (AMD EPYC, Intel Xeon).", "r²SCAN+rVV10 single point on a slab in our DFT code, with a search for lower electronic states, 2 runs (112 to 157 atoms): 121 to 1,358 s each on 16 vCPUs (AMD EPYC).", "optB88-vdW single point on a slab in our DFT code, with a search for lower electronic states, 2 runs (112 to 157 atoms): 41 to 188 s each on 16 vCPUs (AMD EPYC).", "RPBE single point on a slab in our DFT code, with a search for lower electronic states, 2 runs (112 to 157 atoms): 27 to 214 s each on 16 vCPUs (AMD EPYC).", "searches for saddles and their ends with a learned potential, and not DFT (157 atoms): 35 s on one shared H100.", "rev-vdW-DF2 force constants of an adsorbate by finite differences in our DFT code, 8 runs (157 atoms): 1,195 to 5,002 s each on 16 vCPUs (AMD EPYC, Intel Xeon)."]}